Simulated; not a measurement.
{"formula": "CdFe2O4", "space_group": "Fd-3m", "property": "relaxed structure and ground state", "method": {"name": "PBE+U (U = 3.5 eV on Fe)", "program": "dft", "in_general": "The crystal is relaxed with density functional theory in a plane-wave PAW code, using PBE+U, with spin. That is PBE, a GGA functional, with Dudarev's U of 2.4 eV on V, 2.8 eV on Cr, 3.9 eV on Mn, 3.5 eV on Fe, 3.32 eV on Co, 6.2 eV on Ni, 4.38 eV on Mo and 6.2 eV on W. DFT starts from a learned potential's guess (PET-MAD or PET-OMat) where that lies near the starting structure, and from the starting structure too where the guess goes far. A few collinear magnetic orders are tried wherever a moment survives, and the relaxation keeps the starting symmetry unless such an order, or an order of the orbitals, lowers it. All this is at 0 K, for perfectly ordered crystals, without zero-point energy, spin–orbit coupling or long-range dispersion forces. Each U acts on the metal's d orbitals, made orthogonal to its neighbours' orbitals. The values are those that Wang et al. use (2021, Sci. Rep. 11, 15496), but we refitted V's, Cr's and Fe's to measured enthalpies, since theirs act on other orbitals and are too strong on these. With a U the d electrons can settle in several states, so the DFT code searches for the lowest within the cell. Where its orbitals have less symmetry than the crystal, the atoms are free to follow.", "caveats": ["The reference energies of O₂, F₂, Cl₂ and each metal with a U, and most values of U, were fitted to measured formation enthalpies, which may have included this crystal's."]}, "values": {"volume_Å3_per_atom": 12.31, "density_g_per_cm3": 5.55, "formation_energy_eV_per_atom": -1.543, "band_gap_eV": 1.87, "least_direct_gap_eV": 1.87, "magnetic_order": "antiferromagnetic", "net_spin_moment_μB_per_formula_unit": 0.0, "largest_atomic_spin_moment_μB": 3.93}, "structure": {"origin_choice": 2, "cell": {"a": 8.833}, "sites": [["Cd", "8a", 0.125, 0.125, 0.125], ["Fe", "16d", 0.5, 0.5, 0.5], ["O", "32e", 0.2674, 0.2674, 0.2674]], "relaxed_in": "PBE+U (U = 3.5 eV on Fe)", "starting_structure": "a calculated one from the Materials Project", "before_relaxation": {"space_group": "Fd-3m", "origin_choice": 2, "cell": {"a": 8.736}, "sites": [["Cd", "8a", 0.125, 0.125, 0.125], ["Fe", "16d", 0.5, 0.5, 0.5], ["O", "32e", 0.2672, 0.2672, 0.2672]]}}, "notes_on_the_results": {"notes": ["Relaxed CdFe₂O₄: space group Fd-3m, 14 atoms in the primitive cell, 12.31 Å³ per atom, 5.55 g/cm³", "Neighbours: Cd has 4 O at 2.18 Å [CdO₄ tetrahedron]. Fe has 6 O at 2.07 Å [FeO₆ octahedron, angles 81 to 99°]. O has 3 Fe at 2.07 Å and 1 Cd at 2.18 Å. The shortest Fe–Fe distance is 3.12 Å, Cd–Fe 3.66 Å and Cd–Cd 3.82 Å.", "Formation energy: −1.543 eV per atom, from hcp Cd (space group P6_3/mmc), Fe's fitted energy and O₂'s fitted energy.", "Magnetism: antiferromagnetic, with no net moment. Spins are opposed in 2/3 of the Fe–Fe pairs at 3.12 Å. The spins form (210) layers 1.0 Å apart, two up and two down. The moments within atomic spheres, whose radii are about 0.4 of each atom's shortest bond and so grow with it, are Fe ±3.93, O ±0.09 μB.", "This is the lowest state found from six collinear starts. On the structure relaxed from parallel spins, rougher runs with fewer k-points give the states these energies in meV per Fe, by the share of Fe–Fe pairs that are opposed: this order (2/3 at 3.13 Å and 1/3 at 5.42 Å), −50; 2/3 at 3.13 Å and 2/3 at 5.42 Å, −40; 1/3 at 3.13 Å and 2/3 at 5.42 Å, −33; half at 3.13 Å and half at 5.42 Å, −30; parallel, 0. With each relaxed and with the full k-points, this state lies 52 meV per Fe below parallel spins. The list leaves out the state without moments, which lies at +2176.", "This order strains the crystal by up to 0.5%, which is averaged out in the structure above.", "Occupations of the d shells' natural orbitals, out of 1 for each spin, with U = 3.5 eV on Fe: Fe, majority 1.00 × 3, 0.99 × 2 and minority 0.30, 0.29, 0.09, 0.08 × 2.", "Band gap (PBE+U): 1.87 eV, direct. That is in the zone of the magnetic cell, which is twice as large as the crystal's primitive cell and folds its bands."]}, "run_times": {"this_calculation": ["PBE+U single point, 10 runs (spin-polarised): from 6 s (14 atoms, 4×4×4 k-mesh) to 49 s (28 atoms, 108 k-points) on 4 vCPUs, summing to 2.2 min.", "PBE+U relaxation (14 atoms, 4×4×4 k-mesh, spin-polarised, 5 steps): 11 s on 4 vCPUs (Intel Xeon).", "PBE+U relaxation (28 atoms, 36 k-points, spin-polarised, 5 steps): 12 s on 16 vCPUs (Intel Xeon).", "PBE+U single point (14 atoms, 4×4×4 k-mesh, light settings): 4 s on 4 vCPUs (Intel Xeon).", "PBE+U single point with band energies, 3 runs (28 atoms, 108 k-points, spin-polarised): from 24 s (bands at 23 k-points) to 44 s (bands at 43 k-points) on 16 vCPUs (Intel Xeon), summing to 96 s.", "Together these used 39 vCPU-minutes."]}}